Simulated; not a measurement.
{"formula": "LaAuTe2", "space_group": "P-42_1m", "property": "Bader charges", "method": {"name": "r²SCAN+rVV10, with Bader's analysis of the density", "program": "our DFT code", "known_error": "In our tests on over 100 crystals, our DFT code's and VASP's mean charges of an element differed by 0.01 e in the median, and by about 0.3 e at most, in perchlorates, where our DFT code's match a calculation with all the electrons."}, "notes": ["A Bader charge is not an oxidation state: in a salt it's usually smaller, and in an alloy it also counts how the atoms share the space.", "Our own script averages the atoms' charges, and gives any maximum of the density on a bond between two like atoms of a non-metal or metalloid to those atoms.", "The values leave out spin–orbit coupling.", "The remaining notes are on the crystal's structure and ground state.", "Without spin–orbit coupling, a narrow gap in r²SCAN+rVV10 of a compound of Sb, Te, Hg or Tl can be too wide as well as too narrow.", "With spin–orbit coupling a gap in r²SCAN+rVV10 is usually too narrow, so it needn't be nearer the real one than the gap without."], "values": {"mean_charges_e": {"La": 1.7, "Au": -0.32, "Te": -0.69}, "mean_basin_volumes_Å3": {"La": 22.3, "Au": 29.3, "Te": 37.4}}, "structure": {"cell": {"a": 7.036, "c": 5.109}, "sites": [["La", "2c", 0, 0.5, 0.1867], ["Au", "2a", 0, 0, 0], ["Te", "4e", 0.1975, 0.6975, 0.7123]], "relaxed_in": "r²SCAN+rVV10", "starting_structure": "a calculated one from the Alexandria database"}, "ground_state": {"method": "r²SCAN+rVV10", "program": "our DFT code", "energy_above_hull_meV_per_atom": 166, "magnetic_order": "none"}, "notes_on_the_results": {"notes": ["The remaining notes are on the crystal's structure and ground state.", "Another structure of this formula, one from OQMD in space group Pbcm, lies 142 meV per atom below the crystal."]}, "run_times": {"this_property": ["Our DFT code, r²SCAN+rVV10 single point with Bader charges (8 atoms, 144 k-points): 46 s on 4 vCPUs (Intel Xeon)."]}}